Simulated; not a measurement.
{"formula": "Sc4NiRu2In", "space_group": "R-3m", "property": "electric field gradients and quadrupole couplings", "method": {"name": "r²SCAN", "program": "our DFT code", "known_error": "In our tests on 74 crystals, 83 quadrupole couplings of various elements lay typically 10% from the measured ones, and within 25% four times in five, though small ones can be far off."}, "notes": ["The gradients are for atoms at rest. Vzz is the tensor's principal value of largest size. A coupling is the size of eQVzz/h, for the isotope's tabulated quadrupole moment Q (Stone, IAEA, INDC(NDS)-0833, 2021). A site's number counts its element's sites in the structure's order.", "Spin–orbit coupling is left out, which can move the gradients at and beside In. In our tests it moved some heavy elements' by next to nothing, and Bi's in Bi₂Se₃ by over half.", "The gradient at Ni is less sure than the known error says. In our repeats of gradients over 0.3 × 10²¹ V/m² that passed our other checks, our DFT code's and VASP's sizes differed by over a quarter at 17 of 48 sites of Ni and 12 of 44 of Ir, against 4% of all others."], "caution": "Some of these results are doubtful; see the notes after them.", "structure": {"cell": {"a": 4.615, "c": 22.728}, "sites": [["Sc", "6c", 0, 0, 0.117], ["Sc", "6c", 0, 0, 0.3695], ["Ni", "3a", 0, 0, 0], ["Ru", "6c", 0, 0, 0.2496], ["In", "3b", 0, 0, 0.5]], "relaxed_in": "r²SCAN", "starting_structure": "a calculated one from the Alexandria database"}, "values": {"sites": {"Sc1": {"Vzz_1e21_V_per_m2": -0.04}, "Sc2": {"Vzz_1e21_V_per_m2": 0.21, "asymmetry": 0.0, "isotope": "45Sc", "quadrupole_coupling_size_MHz": 1.09, "highest_NQR_line_MHz": 0.234}, "Ni": {"Vzz_1e21_V_per_m2": 1.67, "asymmetry": 0.0, "isotope": "61Ni", "quadrupole_coupling_size_MHz": 6.55, "highest_NQR_line_MHz": 3.27}, "Ru": {"Vzz_1e21_V_per_m2": -1.0, "asymmetry": 0.0, "isotope": "101Ru", "quadrupole_coupling_size_MHz": 11.1, "highest_NQR_line_MHz": 3.34}, "In": {"Vzz_1e21_V_per_m2": -1.81, "asymmetry": 0.0, "Vzz_axis": "along c (towards a neighbouring Sc)", "isotope": "115In", "quadrupole_coupling_size_MHz": 33.8, "highest_NQR_line_MHz": 5.64}}}, "ground_state": {"method": "r²SCAN", "program": "our DFT code", "energy_above_hull_meV_per_atom": 82, "magnetic_order": "none"}, "notes_on_the_results": {"notes": ["By Löwdin's projections, In's p orbital along the axis of Vzz holds 0.95 electrons, and the two across it 0.92 each on average. These counts move charge from anions to cations, so they compare only between sites with like neighbours, and to about 0.03 electron. In our tests an imbalance of under 0.2 electron followed the gradient poorly.", "At Sc1, Sc2, Ni and Ru, a coarser mesh of k-points may change the gradient by up to a quarter, or by 0.04 × 10²¹ V/m² where it is small.", "At Sc1 the asymmetry comes out as 0.00, and 45Sc's coupling and highest NQR line as 0.192 and 0.041 MHz. Only Vzz is given as a value, and it shows only that the gradient is near zero, since in a metal so small a one may be mostly the k-mesh's noise."]}, "run_times": {"this_property": ["Our DFT code, r²SCAN single point with electric field gradients (8 atoms, 2,916 k-points): 15 s on 16 vCPUs (AMD EPYC).", "Our DFT code, r²SCAN single point with electric field gradients (8 atoms, 1,372 k-points): 31 s on 4 vCPUs (Intel Xeon).", "Our DFT code, r²SCAN single point (8 atoms, 784 k-points): 15 s on 4 vCPUs (AMD EPYC).", "Together these used 7.1 vCPU-minutes."]}}